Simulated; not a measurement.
{"formula": "HfTi4Bi", "space_group": "C2/m", "property": "Bader charges", "method": {"name": "r²SCAN, with Bader's analysis of the density", "program": "our DFT code", "known_error": "In our tests on over 100 crystals, our DFT code's and VASP's mean charges of an element differed by 0.01 e in the median, and by about 0.3 e at most, in perchlorates, where our DFT code's match a calculation with all the electrons."}, "notes": ["Sites are numbered by element in the order of the structure's list, and are given only where an element's atoms differ by 0.05 e or more.", "A Bader charge is not an oxidation state: in a salt it's usually smaller, and in an alloy it also counts how the atoms share the space.", "Our own script averages the atoms' charges, and gives any maximum of the density on a bond between two like atoms of a non-metal or metalloid to those atoms.", "Electrons between the atoms, as in an electride, count as an atom's unless the density has a maximum there.", "The values leave out spin–orbit coupling.", "The remaining notes are on the crystal's structure and ground state.", "r²SCAN can give a metal moments that are too large, or that the real one lacks, and can choose the wrong order."], "caution": "The crystal's structure or ground state is in some doubt; see the notes after the results.", "values": {"mean_charges_e": {"Hf": 0.17, "Ti": 0.3, "Bi": -1.39}, "charges_of_unlike_sites_e": {"Ti1": 0.22, "Ti2": 0.39}, "mean_basin_volumes_Å3": {"Hf": 21.2, "Ti": 16.2, "Bi": 29.8}}, "structure": {"cell": {"a": 10.162, "b": 3.741, "c": 6.431, "beta": 108.57}, "sites": [["Hf", "2a", 0, 0, 0], ["Ti", "4i", 0.3256, 0, 0.1569], ["Ti", "4i", 0.3248, 0, 0.6662], ["Bi", "2c", 0, 0, 0.5]], "relaxed_in": "r²SCAN", "starting_structure": "a calculated one from the Alexandria database"}, "ground_state": {"method": "r²SCAN", "program": "our DFT code", "energy_above_hull_meV_per_atom": 9, "magnetic_order": "antiferromagnetic"}, "notes_on_the_results": {"notes": ["The remaining notes are on the crystal's structure and ground state.", "In its magnetic order, a distortion strains the crystal by up to 0.5%, which is averaged out in the structure that is given."]}, "run_times": {"this_property": ["Our DFT code, r²SCAN single point with Bader charges (12 atoms, 432 k-points, spin-polarised): 1.7 min on 16 vCPUs (AMD EPYC)."]}}